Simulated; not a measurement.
{"material": "amorphous SiO₂/largely crystalline HfO₂ with an oxide layer of 75% Nb and 25% Lu", "family": "dipole layers between amorphous silica and largely crystalline hafnia", "design": {"dopant": "Lu", "codopant": "Nb", "share": 75}, "added_cations_1e14_per_cm2": {"Lu": 1.81, "Nb": 5.44}, "method": "Learned potentials made this structure. NEP89 quenched the two films, and PET-MAD relaxed them, and then, with every mass set to 25 u, melted the middle of the stack at 5000 K, held it at 3200 K for 4.5 ps, cooled it to 1400 K in 9 ps and then to 100 K, and relaxed it. r²SCAN at 500 eV (PAW, Γ point, dipole correction) then relaxed it for up to 12 steps, towards 0.12 eV/Å. Atoms tagged 0 stayed where the potentials put them, and those tagged 2 moved as one body. The undoped stacks' and crystalline oxides' values were calculated beforehand in the DFT code, with the same PAW files. A threshold shift is the vacuum step of a blank, which is the same stack with a layer of HfO₂, less this stack's.", "check_against_measurements": "This method missed its check: for six elements, differences between mean shifts were 0.32 V off, where 0.25 was allowed and predicting no change gives 0.44. That supports a large change's direction, and not its size. The other quantities are unchecked. No measured shift was compared for Lu. No measured shift was compared for Nb.", "limits": "There is no silicon channel, gate metal or fixed charge, and the layer was put at the interface by hand. The potentials have no explicit long-range electrostatics. PET-MAD's energies favour large dipoles more than r²SCAN's do, so it probably exaggerates differences between layers. The slab's free faces can set its gap. The melt's height is fixed by an assumed volume for each oxide, which the added thickness mostly repeats.", "note": "This is one small glass. Its step scatters from glass to glass by 0.6 to 1.2 V, depending on the layer, so only the mean of many is a prediction. A state's shares are as the DFT code divides it among the atoms, and another division would give other shares.", "zero_of_the_shifts": "The blank only adds HfO₂ to HfO₂, which should shift nothing, yet its vacuum step lies 0.26 ± 0.05 V from that of the stack with no layer, for an unknown cause. So the zero of these shifts is unsure by about that much, and those from the blank were mostly more negative than the measured ones. This layer's mean shift is negative from the blank and positive from the stack with no layer, so the calculation doesn't show which way it moves a threshold.", "threshold_shift_of_all_cells_V": {"mean": -0.07, "standard_error": 0.066, "cells": 128, "mean_from_the_stack_with_no_layer": 0.194}, "r2SCAN": {"vacuum_step_hafnia_less_silica_eV": -0.941, "slab_gap_eV": 2.908, "highest_filled_state_shares": {"Si": 0.0, "O": 0.95, "Hf": 0.05, "Nb": 0.0, "Lu": 0.0}, "lowest_empty_state_shares": {"Si": 0.02, "O": 0.34, "Hf": 0.02, "Nb": 0.61, "Lu": 0.02}, "threshold_shift_V": -0.659, "largest_force_left_eV_per_angstrom": 0.118, "dopants": {"Lu": {"effective_coordination_number": 4.76, "oxygen_bond_angstrom": 2.162, "share_of_its_oxygens_on_Si": 0.4, "share_of_its_oxygens_on_Hf": 0.3}, "Nb": {"effective_coordination_number": 4.47, "oxygen_bond_angstrom": 1.905, "share_of_its_oxygens_on_Si": 0.21, "share_of_its_oxygens_on_Hf": 0.46}}, "Si_O_Si_bridges": 43, "oxygens_on_one_Si": 10, "O_O_bonds": 0}, "structure_from_the_learned_potentials": {"cell_angstrom": [10.5, 10.5, 30.0], "elements": "Si Si Si Si O Si O O O O O O O O Si O Si O O O O Si Si O Si O Si Si O Si O Si O O Si O O Si Si O Si O O O Si O Si O O O O O O O O Si O O O Si O O O O O O Si O O O Si O O O O Hf Hf Hf O O Hf O Hf O Hf O O Hf O O Hf Hf O O Hf Hf O O Hf Hf O O O O Hf O O Hf O Hf O O Hf O O O O O O O Hf O O O O Hf Hf O O O O O Hf Hf O O O O O O O O Hf Hf Nb Nb O O Nb O O Nb O O O O O O O O O O Lu O O O O Lu Nb Nb", "tags": "10110101010010101001100110010000001010010001110011011111001011010101111012222222211112211112212111111122111221212121221211121121221112221212222211111111111111111111111111", "positions_angstrom": [[5.94, 8.794, 13.042], [0.029, 0.477, 6.483], [4.295, 1.18, 11.36], [1.486, 1.113, 10.193], [0.359, 4.674, 5.844], [8.351, 2.711, 11.629], [9.82, 3.483, 7.866], [8.358, 3.129, 10.071], [0.684, 6.24, 8.053], [6.895, 9.835, 12.218], [0.181, 1.954, 5.831], [3.672, 9.9, 8.135], [10.346, 7.51, 10.351], [10.15, 7.222, 5.855], [4.351, 3.892, 9.773], [7.643, 7.976, 5.932], [10.316, 6.159, 9.42], [6.54, 6.491, 7.731], [8.519, 3.264, 5.563], [4.901, 10.468, 10.413], [9.421, 9.056, 12.31], [5.299, 6.483, 8.742], [2.772, 0.63, 7.534], [4.347, 4.41, 13.818], [8.381, 10.117, 11.622], [7.267, 3.893, 7.785], [9.726, 9.904, 9.004], [3.707, 5.841, 14.234], [4.418, 3.445, 8.234], [9.18, 8.419, 6.359], [9.658, 9.838, 5.683], [4.358, 3.107, 6.664], [4.987, 6.878, 5.652], [2.139, 1.494, 8.762], [1.442, 3.969, 11.005], [1.559, 10.446, 6.691], [1.464, 8.265, 12.418], [0.732, 6.16, 6.423], [6.57, 6.749, 6.142], [5.308, 8.031, 9.283], [3.713, 6.039, 6.315], [9.44, 8.628, 7.978], [3.912, 6.239, 7.919], [4.74, 2.59, 10.65], [4.25, 9.235, 9.563], [3.375, 6.638, 12.849], [8.556, 4.02, 8.74], [9.779, 0.637, 7.927], [4.69, 1.329, 12.924], [6.873, 2.862, 12.236], [2.232, 6.563, 5.922], [0.799, 2.491, 10.722], [5.28, 5.266, 9.857], [9.89, 6.528, 12.81], [7.112, 4.621, 14.279], [10.448, 7.82, 11.974], [7.074, 5.351, 5.492], [8.817, 5.601, 9.063], [8.806, 1.172, 11.887], [9.993, 3.36, 6.254], [0.442, 5.04, 10.384], [2.678, 0.847, 11.26], [3.708, 4.437, 5.967], [0.526, 10.296, 9.975], [3.584, 1.677, 6.575], [1.464, 4.228, 12.636], [7.146, 3.866, 6.16], [2.866, 4.248, 10.317], [3.19, 8.416, 10.545], [8.456, 9.9, 10.01], [3.069, 8.086, 12.14], [5.812, 2.971, 5.93], [0.968, 0.663, 17.587], [0.743, 6.673, 24.455], [7.746, 6.673, 24.448], [4.246, 0.054, 22.978], [5.995, 2.719, 24.078], [7.746, 0.056, 22.979], [5.995, 4.189, 22.685], [9.498, 6.718, 22.492], [9.495, 2.718, 24.085], [6.101, 0.148, 18.928], [5.764, 7.962, 16.288], [7.729, 2.734, 20.565], [0.454, 9.288, 18.374], [5.997, 6.717, 22.492], [9.496, 4.189, 22.694], [4.251, 4.145, 19.245], [5.947, 2.116, 15.167], [4.209, 5.51, 20.846], [7.672, 9.412, 19.269], [7.746, 5.304, 22.975], [7.742, 3.866, 24.505], [2.414, 8.7, 18.715], [0.746, 5.306, 22.981], [7.63, 4.133, 19.033], [4.253, 0.17, 20.821], [6.458, 7.313, 12.836], [2.697, 1.538, 20.445], [4.335, 9.486, 18.854], [0.078, 8.31, 16.614], [3.0, 1.383, 15.727], [2.492, 1.47, 22.495], [2.494, 9.442, 22.694], [9.407, 1.497, 20.347], [0.541, 8.129, 20.168], [8.002, 3.83, 16.986], [0.744, 0.056, 22.981], [5.997, 1.466, 22.495], [5.938, 6.79, 20.336], [2.492, 6.72, 22.497], [7.739, 7.293, 16.019], [4.246, 5.305, 22.976], [2.95, 5.823, 18.593], [4.247, 6.671, 24.451], [7.765, 5.438, 20.81], [9.494, 9.441, 22.689], [4.246, 3.864, 24.503], [0.673, 5.983, 17.492], [5.996, 9.438, 22.688], [5.995, 1.614, 20.37], [10.204, 3.155, 14.853], [5.938, 5.421, 18.878], [0.745, 1.424, 24.456], [0.807, 0.74, 20.76], [9.472, 6.745, 20.314], [2.495, 2.718, 24.081], [1.062, 3.401, 16.899], [7.744, 9.115, 24.506], [0.742, 9.116, 24.506], [0.74, 5.704, 20.797], [4.318, 2.776, 20.784], [2.35, 7.02, 20.234], [2.494, 7.968, 24.082], [4.246, 9.113, 24.505], [0.746, 3.866, 24.508], [7.648, 7.983, 20.628], [7.746, 1.423, 24.454], [6.095, 8.129, 18.386], [4.245, 1.422, 24.45], [2.496, 4.191, 22.692], [9.495, 1.469, 22.498], [5.996, 7.967, 24.078], [9.494, 7.967, 24.078], [10.422, 4.53, 13.731], [9.507, 6.81, 16.929], [4.281, 9.017, 12.835], [4.545, 9.46, 16.742], [2.161, 4.987, 16.979], [8.775, 1.155, 16.465], [7.739, 0.243, 20.881], [2.339, 1.882, 17.336], [2.33, 5.527, 15.123], [8.931, 5.737, 18.555], [2.315, 3.041, 19.215], [9.527, 2.817, 18.806], [4.274, 7.988, 20.301], [9.748, 5.739, 15.214], [3.423, 0.845, 18.57], [3.622, 3.746, 17.205], [9.242, 3.831, 12.452], [5.902, 2.953, 18.832], [7.974, 6.496, 14.0], [6.075, 9.206, 14.642], [4.655, 6.65, 15.304], [9.375, 10.499, 19.019], [9.124, 8.102, 18.511], [4.692, 0.461, 14.941], [9.437, 2.705, 16.806], [5.921, 3.321, 13.818]]}, "structure_after_r2SCAN": {"cell_angstrom": [10.5, 10.5, 30.0], "elements": "Si Si Si Si O Si O O O O O O O O Si O Si O O O O Si Si O Si O Si Si O Si O Si O O Si O O Si Si O Si O O O Si O Si O O O O O O O O Si O O O Si O O O O O O Si O O O Si O O O O Hf Hf Hf O O Hf O Hf O Hf O O Hf O O Hf Hf O O Hf Hf O O Hf Hf O O O O Hf O O Hf O Hf O O Hf O O O O O O O Hf O O O O Hf Hf O O O O O Hf Hf O O O O O O O O Hf Hf Nb Nb O O Nb O O Nb O O O O O O O O O O Lu O O O O Lu Nb Nb", "tags": "10110101010010101001100110010000001010010001110011011111001011010101111012222222211112211112212111111122111221212121221211121121221112221212222211111111111111111111111111", "positions_angstrom": [[5.948, 8.772, 12.871], [0.029, 0.477, 6.483], [4.253, 1.181, 11.287], [1.454, 1.101, 10.169], [0.359, 4.674, 5.844], [8.319, 2.728, 11.619], [9.82, 3.483, 7.866], [8.348, 3.117, 10.053], [0.684, 6.24, 8.053], [6.889, 9.888, 12.138], [0.181, 1.954, 5.831], [3.672, 9.9, 8.135], [10.35, 7.546, 10.311], [10.15, 7.222, 5.855], [4.331, 3.912, 9.753], [7.643, 7.976, 5.932], [10.306, 6.18, 9.41], [6.54, 6.491, 7.731], [8.519, 3.264, 5.563], [4.877, 10.475, 10.365], [9.414, 9.082, 12.27], [5.299, 6.483, 8.742], [2.772, 0.63, 7.534], [4.126, 4.27, 13.538], [8.395, 10.167, 11.604], [7.267, 3.893, 7.785], [9.726, 9.904, 9.004], [3.521, 5.713, 13.933], [4.418, 3.445, 8.234], [9.18, 8.419, 6.359], [9.658, 9.838, 5.683], [4.358, 3.107, 6.664], [4.987, 6.878, 5.652], [2.139, 1.494, 8.762], [1.414, 3.941, 10.889], [1.559, 10.446, 6.691], [1.456, 8.349, 12.373], [0.732, 6.16, 6.423], [6.57, 6.749, 6.142], [5.308, 8.028, 9.292], [3.713, 6.039, 6.315], [9.44, 8.628, 7.978], [3.912, 6.239, 7.919], [4.694, 2.613, 10.64], [4.24, 9.23, 9.527], [3.3, 6.578, 12.568], [8.556, 4.02, 8.74], [9.779, 0.637, 7.927], [4.664, 1.292, 12.837], [6.828, 2.767, 12.179], [2.232, 6.563, 5.922], [0.736, 2.48, 10.619], [5.275, 5.269, 9.859], [9.948, 6.536, 12.728], [6.816, 4.552, 14.157], [10.451, 7.857, 11.94], [7.074, 5.351, 5.492], [8.817, 5.601, 9.063], [8.858, 1.21, 11.889], [9.993, 3.36, 6.254], [0.411, 5.045, 10.358], [2.64, 0.857, 11.241], [3.708, 4.437, 5.967], [0.534, 10.265, 9.955], [3.584, 1.677, 6.575], [1.485, 4.117, 12.502], [7.146, 3.866, 6.16], [2.817, 4.252, 10.185], [3.114, 8.443, 10.429], [8.451, 9.954, 9.99], [3.026, 8.087, 12.014], [5.812, 2.971, 5.93], [0.732, 0.777, 17.1], [0.631, 6.64, 23.993], [7.634, 6.64, 23.986], [4.134, 0.021, 22.516], [5.883, 2.686, 23.616], [7.633, 0.023, 22.517], [5.883, 4.156, 22.223], [9.385, 6.685, 22.03], [9.382, 2.685, 23.623], [5.96, 0.108, 18.476], [5.641, 7.778, 15.972], [7.608, 2.706, 20.102], [0.306, 9.318, 17.9], [5.884, 6.684, 22.03], [9.384, 4.156, 22.232], [4.161, 4.126, 18.804], [5.78, 2.047, 15.087], [4.19, 5.45, 20.406], [7.541, 9.379, 18.851], [7.634, 5.271, 22.513], [7.629, 3.833, 24.043], [2.248, 8.751, 18.308], [0.634, 5.273, 22.519], [7.526, 4.07, 18.55], [4.12, 0.144, 20.353], [6.47, 7.307, 12.576], [2.577, 1.526, 19.993], [4.185, 9.449, 18.458], [-0.139, 8.384, 16.142], [2.859, 1.397, 15.326], [2.38, 1.436, 22.033], [2.382, 9.409, 22.232], [9.292, 1.456, 19.915], [0.38, 8.131, 19.72], [7.924, 3.632, 16.556], [0.631, 0.023, 22.519], [5.885, 1.433, 22.033], [5.829, 6.739, 19.876], [2.379, 6.687, 22.035], [7.614, 7.135, 15.611], [4.133, 5.272, 22.514], [2.876, 5.824, 18.236], [4.135, 6.638, 23.989], [7.644, 5.411, 20.333], [9.382, 9.408, 22.227], [4.134, 3.831, 24.041], [0.657, 6.252, 17.221], [5.884, 9.405, 22.226], [5.882, 1.588, 19.91], [10.209, 2.898, 14.542], [5.853, 5.395, 18.372], [0.632, 1.391, 23.994], [0.699, 0.7, 20.291], [9.35, 6.716, 19.87], [2.383, 2.685, 23.619], [0.894, 3.511, 16.591], [7.632, 9.082, 24.044], [0.63, 9.083, 24.044], [0.618, 5.689, 20.34], [4.211, 2.738, 20.325], [2.176, 7.046, 19.791], [2.382, 7.936, 23.62], [4.134, 9.08, 24.043], [0.633, 3.833, 24.046], [7.533, 7.962, 20.212], [7.633, 1.39, 23.992], [5.986, 8.066, 18.013], [4.132, 1.389, 23.988], [2.383, 4.158, 22.23], [9.382, 1.436, 22.036], [5.883, 7.934, 23.616], [9.382, 7.934, 23.616], [10.49, 4.425, 13.641], [9.389, 6.819, 16.549], [4.272, 8.967, 12.696], [4.362, 9.275, 16.388], [1.982, 5.044, 16.66], [8.56, 0.954, 16.098], [7.607, 0.222, 20.427], [2.189, 1.94, 16.911], [2.064, 5.465, 14.73], [8.854, 5.675, 18.09], [2.207, 3.052, 18.794], [9.448, 2.751, 18.399], [4.13, 7.94, 19.86], [9.657, 5.533, 15.021], [3.237, 0.823, 18.092], [3.466, 3.805, 16.768], [9.117, 3.959, 12.4], [5.787, 2.915, 18.368], [7.903, 6.235, 13.63], [6.052, 9.121, 14.474], [4.438, 6.515, 15.031], [9.243, 10.461, 18.594], [8.987, 8.072, 18.096], [4.604, 0.345, 14.801], [9.328, 2.464, 16.42], [5.719, 3.192, 13.686]]}, "run_times": ["melt and quench of 2 cells with the learned potential PET-MAD, 64 runs (170 atoms): 2,197 to 5,024 s each on 4 vCPUs (AMD EPYC, Intel Xeon).", "r²SCAN relaxation, 128 runs (170 atoms): 110 to 1,292 s each on 16 vCPUs (AMD EPYC, Intel Xeon).", "HSE06 single point, 4 runs (170 atoms): 473 to 808 s each on 16 vCPUs (AMD EPYC, Intel Xeon)."]}